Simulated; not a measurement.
{"formula": "ZnTe0.889Se0.111", "space_group": "F-43m", "property": "random alloy", "of": {"alloy": "ZnTe1-xSex", "x": 0.111}, "method": {"name": "r²SCAN+rVV10 on a special quasirandom cell of 90 atoms, at 0 K and without the entropy of mixing; the gap is HSE06's without spin–orbit coupling, self-consistent on one k-point, plus what a dense mesh adds in the end members, and with degenerate band edges averaged", "program": "The DFT code, and icet 4.0 for the arrangement", "known_error": "In our tests on 14 alloys of tetrahedral semiconductors, the gap (with spin–orbit coupling, where that was calculated) was on average 0.2 eV narrower than the measured one (mostly at low temperature); outside the nitrides the bowing was on average 0.1 eV off, and usually too small; and six alloys' interaction parameters lay on average 0.03 eV from those fitted to phase diagrams, usually above."}, "notes": ["The distances are means over each shared site's 4 nearest atoms.", "The formation energy is relative to hcp Zn, trigonal Te and trigonal Se.", "Our list of phases has no other structure of this formula, so none was compared."], "values": {"band_gap_eV": 2.22, "band_gap_with_spin_orbit_eV": 1.97, "gap_type": "direct", "valence_top_at": "Γ", "conduction_bottom_at": "Γ", "bowing_at_this_x_eV": 1.21, "end_members_gaps_in_this_structure_eV": {"ZnTe": 2.32, "ZnSe": 2.48}, "mixing_energy_meV_per_atom": 7.0, "interaction_parameter_eV_per_shared_site": 0.143, "formation_energy_eV_per_atom": -0.56, "density_g_per_cm3": 5.68, "volume_Å3_per_atom": 27.43, "volume_above_vegards_law_percent": -0.1, "mean_nearest_neighbour_distances_Å": {"Zn–Te": 2.63, "Zn–Se": 2.49}}, "structure": {"cell": {"a": 6.032}, "sites": [["Zn", "4a", 0, 0, 0], [{"Te": 0.889, "Se": 0.111}, "4c", 0.25, 0.25, 0.25]], "relaxed_in": "r²SCAN+rVV10", "starting_structure": "one between the relaxed ZnTe and ZnSe, both begun in the structure of ZnTe, which is a measured one from the Crystallography Open Database"}, "ground_state": {"method": "r²SCAN+rVV10", "program": "dft", "energy_above_hull_meV_per_atom": 7}, "notes_on_the_results": {"notes": ["The gap with spin–orbit coupling is HSE06's, less the 0.25 eV that the coupling takes from r²SCAN+rVV10's gap in this cell.", "The structure is the supercell's average, in ZnTe's symmetry, and the atoms lie up to 0.18 Å from its sites. A learned potential took the relaxation's first steps, and DFT finished it."]}, "run_times": {"this_property": ["r²SCAN+rVV10 single point, 7 runs (2 atoms): from 2 s (5×5×5 k-mesh) to 12 s (360 k-points) on 4 vCPUs, summing to 46 s.", "r²SCAN+rVV10 relaxation, 2 runs (2 atoms, 6×6×6 k-mesh, 4 steps): 5 to 7 s each on 4 vCPUs.", "r²SCAN+rVV10 relaxation (90 atoms, 2×2×2 k-mesh, 3 steps): 19 min on 16 vCPUs (Intel Xeon).", "r²SCAN+rVV10 single point with band energies, 6 runs (2 atoms): from 2 s (6×6×6 k-mesh, bands at 2 k-points) to 7 s (6×6×6 k-mesh, bands at 45 k-points) on 4 vCPUs, summing to 27 s.", "r²SCAN+rVV10 single point with band energies (90 atoms, 1 k-point, bands at 5 k-points): 7.1 min on 16 vCPUs (Intel Xeon).", "r²SCAN+rVV10+SOC single point with band energies, 4 runs (2 atoms): from 5 s (5×5×5 k-mesh, bands at 8 k-points) to 10 s (5×5×5 k-mesh, with a search for the band edges) on 4 vCPUs, summing to 32 s.", "r²SCAN+rVV10+SOC single point with band energies (90 atoms, 1 k-point, bands at 1 k-point): 14 min on 32 vCPUs (AMD EPYC).", "The learned potential PET-MAD, first guess at the structure, which DFT may not use (2 atoms): 9 s on 4 vCPUs (AMD EPYC).", "The learned potential PET-MAD, relaxations of the shaken end members, with the choice of their supercell (90 atoms): 40 s on 4 vCPUs (Intel Xeon).", "HSE06 single point with band energies, 4 runs (2 atoms, bands at 5 k-points): from 9 s (6×6×6 k-mesh) to 19 s (45 k-points) on 16 vCPUs, summing to 58 s.", "icet and the learned potential PET-MAD, search for a special quasirandom structure, and its relaxation to start DFT from (90 atoms): 40 s on 4 vCPUs (AMD EPYC).", "HSE06 single point with unfolded bands (90 atoms, 1 k-point, bands at 2 k-points): 17 min on 32 vCPUs (AMD EPYC).", "Together these used 24 vCPU-hours.", "Of these, the runs added for a random alloy's supercell used 24 vCPU-hours.", "Its runs, timed or not, include those on its pure end members."]}}